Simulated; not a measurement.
{"formula": "PbAl2O5", "space_group": "Cmcm", "property": "spin–orbit splittings at the band edges", "method": {"name": "r²SCAN with spin–orbit coupling", "program": "dft", "known_error": "In our tests on 11 semiconductors with no atom heavier than tellurium, r²SCAN's split-off energies were typically 5% under the measured ones (in Carrier and Wei, arXiv:cond-mat/0403409), while its gaps are usually too narrow, and its spin splittings have had only one test against measurement (Sakano et al., arXiv:1205.3005)."}, "notes": ["The bands, and so the gap, were made self-consistent with spin–orbit coupling, with no atom moved.", "The crystal has an inversion, which with time reversal keeps every level twofold, so no band's spins are split.", "Coordinates of k are in the reciprocal axes of the conventional cell.", "The remaining notes are on the crystal's structure and ground state.", "The gap in r²SCAN is typically 20 to 30% too narrow, by our tests."], "values": {"r²SCAN_gap_without_the_coupling_eV": 2.02, "r²SCAN_gap_with_the_coupling_eV": 2.04, "valence_top_at": "near k = (0.33, 0.75, 0)", "conduction_bottom_at": "Γ", "valence_spin_splitting_meV": 0, "valence_spin_splitting_coefficient_α_eV_Å": 0, "conduction_spin_splitting_meV": 0, "conduction_spin_splitting_coefficient_α_eV_Å": 0}, "structure": {"cell": {"a": 3.616, "b": 9.73, "c": 10.544}, "sites": [["Pb", "4c", 0, 0.1801, 0.25], ["Al", "8f", 0, 0.1381, 0.5481], ["O", "4c", 0, 0.79, 0.25], ["O", "8f", 0, 0.0397, 0.1037], ["O", "8f", 0, 0.309, 0.0601]], "relaxed_in": "r²SCAN", "starting_structure": "a guess, made by putting other elements into a known structure and scaling its cell"}, "ground_state": {"method": "r²SCAN", "program": "dft", "energy_above_hull_meV_per_atom": 121, "magnetic_order": "none"}, "notes_on_the_results": {"notes": ["Without the coupling, neither edge is a threefold level that lies clear of the other bands, so no split-off energy is given."]}, "run_times": {"this_property": ["r²SCAN+SOC single point with band energies (16 atoms, 80 k-points, with a search for the band edges over many further k-points): 24 s on 16 vCPUs (Intel Xeon)."]}}